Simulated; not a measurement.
{"formula": "Y6GeSi2Te3", "space_group": "C2/m", "property": "electric field gradients and quadrupole couplings", "method": {"name": "r²SCAN+rVV10", "program": "dft", "known_error": "In our tests on 74 crystals, 83 quadrupole couplings of various elements lay typically 10% from the measured ones, and within 25% four times in five, though small ones can be far off."}, "notes": ["Spin–orbit coupling is left out, which can move the gradients at and beside Te. In our tests it moved some heavy elements' by next to nothing, and Bi's in Bi₂Se₃ by over half."], "caution": "Some of these results are doubtful; see the notes after them.", "values": {"sites": null}, "structure": {"cell": {"a": 7.314, "b": 12.669, "c": 7.484, "beta": 109}, "sites": [["Y", "4i", 0.2612, 0, 0.7812], ["Y", "8j", 0.24, 0.167, 0.2189], ["Ge", "2a", 0, 0, 0], ["Si", "4g", 0, 0.3333, 0], ["Te", "2d", 0, 0.5, 0.5], ["Te", "4h", 0, 0.1665, 0.5]], "relaxed_in": "r²SCAN+rVV10", "starting_structure": "a calculated one from the Alexandria database"}, "ground_state": {"method": "r²SCAN+rVV10", "program": "dft", "energy_above_hull_meV_per_atom": 11, "magnetic_order": "none"}, "notes_on_the_results": {"notes": ["The gradients are for atoms at rest. Vzz is the tensor's principal value of largest size, in 10²¹ V/m², and η its asymmetry. C_Q is the size of eQVzz/h, for ⁷³Ge, which has spin 9/2 and Q = −196 mb (Stone, IAEA, INDC(NDS)-0833, 2021). A site's number counts its element's sites in the structure's order. None is given as a value, since a gradient at Ge didn't settle.", "The gradient at Ge didn't settle, since its Vzz of about +0.20 changes by 0.09 on a coarser mesh of k-points.", "Vzz at other sites: Y1 +0.59, Y2 +0.59, Si +0.17, Te1 −0.35, Te2 +0.28. Vzz at Te is unsure, since it changes much with the k-points.", "At another element's site that isn't called unsure, a coarser mesh of k-points may change the gradient by up to a quarter, or by 0.04 × 10²¹ V/m² where it is small."]}, "run_times": {"this_property": ["r²SCAN+rVV10 single point with electric field gradients, 2 runs (12 atoms): 20 s (288 k-points) and 24 s (576 k-points) on 16 vCPUs (AMD EPYC)."]}}